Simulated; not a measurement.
{"formula": "InGa7As8", "space_group": "F-43m", "property": "phonon-limited carrier mobility", "of": {"carriers": "electrons"}, "method": {"name": "An attempt at the iterated Boltzmann equation with all phonons and electron–phonon matrix elements in PBEsol at the structure given, dipoles and quadrupoles included, on bands that our own script fitted to HSE06's, with spin–orbit coupling in the bands but not in the permittivities", "program": "ABINIT 10.8.3, and our DFT code for HSE06's bands"}, "notes": ["The mobility is the ordered model's. Order can split the bands' edges, and scattering by disorder is left out, so the disordered alloy's may be several times lower."], "caution": "Some of these results are doubtful; see the notes after them.", "values": {"drift_mobility_300K_cm2_per_V_s": null}, "structure": {"cell": {"a": 11.448}, "sites": [["In", "4a", 0, 0, 0], ["Ga", "4b", 0.5, 0.5, 0.5], ["Ga", "24g", 0.0001, 0.25, 0.25], ["As", "16e", 0.1298, 0.1298, 0.1298], ["As", "16e", 0.625, 0.625, 0.625]], "relaxed_in": "r²SCAN", "starting_structure": "an ordered model of a disordered alloy, made by putting other elements into a structure from the Materials Project or the Crystallography Open Database and relaxing it with the learned potential PET-OMat"}, "ground_state": {"method": "r²SCAN", "program": "our DFT code", "energy_above_hull_meV_per_atom": 14, "magnetic_order": "none"}, "notes_on_the_results": {"notes": ["No value is given, since with spin–orbit coupling, PBEsol leaves only 0.05 eV between the valence and conduction states at the band edge, and may even have them in the wrong order.", "The run's numbers follow all the same, and may be far off. Its mobility at 300 K came out at 20,000 cm²/(V s).", "The electrons lie in one valley at Γ.", "Averaged over the electrons at 300 K, their conductivity mass is 0.065 mₑ and their density-of-states mass 0.059 mₑ. The mobility and that conductivity mass imply that they lose their momentum every 720 fs.", "With PBEsol's gap widened by 0.90 eV, and without spin–orbit coupling, the electronic permittivity is 11.8 and the static one 14.0. The difference between their inverses, 0.013, and the polar phonons' energy set how strongly those of long wavelength scatter. The highest phonon has 34 meV, though the polar ones that scatter most may lie lower. At shorter wavelengths the scattering keeps more of PBEsol's own screening.", "With a third as many wavevectors for the carriers, the mobility is 8% higher.", "The remaining notes are on the crystal's structure and ground state.", "At its size, the gap in r²SCAN is typically 20 to 40% too narrow, by our tests, and can be under half the real one."], "on_the_method": {"known_error": "It leaves out defects, dopants, polarons and two-phonon scattering, and our tests, in which ten mobilities came out 0.7 to 3.2 times those measured, had no run that failed a check, as this one did."}}, "run_times": {"this_property": ["ABINIT, PBEsol search for band valleys with its ground state (16 atoms, bands with spin–orbit coupling): 2.8 h on 32 vCPUs (Intel Xeon).", "ABINIT, PBEsol DFPT electron–phonon coupling with its ground state and iterative Boltzmann mobilities (16 atoms, 2×2×2 q-mesh, k-meshes up to 100×100×100 near the band edge, bands with spin–orbit coupling): 13 h on 60 vCPUs (Intel Xeon)."]}}